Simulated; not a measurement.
{"formula": "LiTlPuCl6", "space_group": "P-31c", "property": "refractive index and optical absorption", "method": {"name": "r²SCAN+rVV10 by independent particles, moved to HSE06's gap, without excitons, local fields, phonons or spin–orbit coupling", "program": "dft", "known_error": "We have no test on magnets, and in our tests on 54 other crystals with direct gaps over 1.2 eV, it missed the refractive index measured below the gap by 3% on average."}, "notes": ["Spin–orbit coupling, which is left out, splits a partly filled f shell, and may change the gap and this spectrum markedly.", "The onsets share the error of HSE06's gap. We have no test on such magnets, and in our tests on four magnetic dioxides of actinides HSE06 missed the measured gap by 0.3 eV on average.", "Coordinates of k are in the reciprocal axes of the conventional cell.", "The remaining notes are on the crystal's structure and ground state.", "A partly filled 5f shell has several states in r²SCAN, and a calculation can end in one that is up to 0.1 eV per atom above the lowest, with another gap and another ranking of the magnetic orders.", "r²SCAN puts the filled 5f levels of plutonium too high and the empty ones too low, so the real gap may be much wider than r²SCAN's, as it was by 1.5 to 2 eV in our tests of three dioxides.", "r²SCAN+rVV10 can choose the wrong magnetic order, or give one to a crystal that really has none."], "caution": "Some of these results are doubtful; see the notes after them.", "structure": {"cell": {"a": 6.716, "c": 13.455}, "sites": [["Li", "2c", "1/3", "2/3", 0.25], ["Tl", "2b", 0, 0, 0], ["Pu", "2d", "2/3", "1/3", 0.25], ["Cl", "12i", -0.0048, 0.3679, 0.6409]], "relaxed_in": "r²SCAN+rVV10", "starting_structure": "a calculated one from the Alexandria database"}, "values": {"refractive_index_at_long_wavelengths": 1.89, "electronic_permittivity": 3.57, "refractive_index_at_589_nm": 2.08, "refractive_index_at_589_nm_by_polarisation": {"across c": 2.07, "along c": 2.12}, "birefringence_at_long_wavelengths": 0.039, "birefringence_at_589_nm": 0.327, "abbe_number": null, "onset_of_direct_absorption_at_1_per_μm_eV": 2.04, "onset_above_band_gap_eV": 0.2, "onset_of_direct_absorption_at_10_per_μm_eV": 4.48, "direct_absorption_at_589_nm_per_μm": 3.2, "efficiency_of_an_ideal_solar_cell_0.5_μm_thick_by_direct_absorption_percent": 19.1}, "ground_state": {"method": "r²SCAN+rVV10", "program": "dft", "energy_above_hull_meV_per_atom": 24, "magnetic_order": "ferromagnetic", "kind_of_order_is_decided_in_this_method": false}, "notes_on_the_results": {"notes": ["Every transition is moved up by 0.97 eV, which makes the least direct gap 2.00 eV, as in HSE06. The band gap in HSE06 is 1.83 eV, and without a phonon or the flip of a spin nothing is absorbed between the two.", "The transition across r²SCAN+rVV10's least direct gap, at a point near k = (0.33, 0.33, 0.36), is forbidden or nearly so: its Kane energy 2|p|²/m is under 0.01 eV. No transition at that point up to 3.0 eV higher has a mean Kane energy of 1 eV.", "Some polarisation reaches 1 per μm at 2.02 eV, and at 2.33 eV all of them do, a spread of 0.31 eV. By axis, it is first reached at 2.03 eV across c and 2.05 eV along c.", "Up to 9 eV, the mean ε₂, smoothed by 0.1 eV, has 6 peaks, of which the lowest in energy and the most prominent are 0.89 at 2.5 eV, 1.8 at 5.4 eV, 3.9 at 6.6 eV and 3.8 at 7.8 eV.", "Light of 589 nm lies above the direct gap, so the index there is the real part of a complex one, which we haven't tested and which can change fast with the wavelength. The mean index doesn't rise from 656 nm to 486, where it is 2.01 and 1.92, so it has no Abbe number.", "Sunlight (AM1.5G) offers 18.7 mA/cm² above the band gap of 1.83 eV, of which a film 500 nm thick on a mirror, with no reflection at its front, absorbs 13.6 by direct transitions. With only the radiative loss of a perfect absorber with that gap, a film's efficiency would be 19.1%.", "In a magnet one shift for all transitions is crude, and those within an ion's own shell, which colour many such crystals, are missing. Its magnetic order, with its orbitals, has less symmetry than the given structure, and so adds to any difference between polarisations. Domains, or warmth, would average that part out. With Tl and Pu, spin–orbit coupling could lower the edge by anything from almost nothing to about 1.2 eV, and no value from this spectrum is corrected for that. If p, d or f levels of Tl and Pu form a band edge, spin–orbit coupling mixes them, which can brighten a weak or forbidden transition, though not one that parity forbids, and can shrink the spread between polarisations. r²SCAN+rVV10 misplaces the f levels of Pu, so the transitions from or to them are unreliable.", "The order of its spins splits polarisations that the given structure makes alike, so the spread of the onsets is unsure, and the birefringence may owe something to that order.", "The remaining notes are on the crystal's structure and ground state.", "The ground state's moments on plutonium are the spins alone, without the orbital moments that spin–orbit coupling brings. The real moments on plutonium, and their order, may be quite different, or they may vanish.", "The magnetic order is undecided, since the lowest states are too close to rank with confidence.", "A distortion to a lower symmetry strains the crystal by up to 1.3% and shifts atoms by up to 0.05 Å, which is averaged out in the structure that is given."]}, "run_times": {"this_property": ["HSE06 single point with band energies (18 atoms, 18 k-points, bands at 9 k-points, spin-polarised): 8.0 min on 16 vCPUs (AMD EPYC).", "HSE06 single point with band energies (18 atoms, 18 k-points, bands at 9 k-points, spin-polarised): 9.0 min on 32 vCPUs (Intel Xeon).", "PBEsol+U single point, 2 runs (18 atoms, 9 k-points, spin-polarised): 32 to 38 s each on 4 vCPUs (Intel Xeon).", "PBEsol+U search for the lowest filling of the orbitals (18 atoms, 9 k-points, spin-polarised, light settings): 2.2 min on 4 vCPUs (Intel Xeon).", "r²SCAN+rVV10 single point with independent-particle optics, 2 runs (18 atoms, 96 k-points, spin-polarised): 1.9 min (1 k-point for the optics, 53 empty bands) and 13 min (117 empty bands, k·p interpolation between the k-points) on 16 vCPUs (AMD EPYC).", "Together these used 11 vCPU-hours."]}}